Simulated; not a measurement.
{"formula": "CaYNi2", "space_group": "R3m", "property": "electric field gradients and quadrupole couplings", "method": {"name": "r²SCAN+rVV10", "program": "our DFT code", "known_error": "In our tests on 74 crystals, none a known magnet or with a U, 83 quadrupole couplings lay typically 10% from the measured ones, but small ones can be far off, and in four salts with nearly degenerate d orbitals Fe's Mössbauer splittings were mostly 1.6 to 3 times too large."}, "notes": ["The gradients are for atoms at rest. Vzz is the tensor's principal value of largest size. A coupling is the size of eQVzz/h, for the isotope's tabulated quadrupole moment Q (Stone, IAEA, INDC(NDS)-0833, 2021). A site's number counts its element's sites in the structure's order.", "The gradients are those of the magnetic state, whose order, uneven filling of the orbitals or slight distortion can give a site a gradient or an asymmetry that the structure's symmetry forbids. Where it makes a site's atoms differ, the largest is given. An NQR line leaves out the hyperfine field of that order, which would split it."], "caution": "Some of these results are doubtful; see the notes after them.", "structure": {"cell": {"a": 3.94, "c": 21.07}, "sites": [["Ca", "3a", 0, 0, 0], ["Y", "3a", 0, 0, 0.1736], ["Ni", "3a", 0, 0, 0.4267], ["Ni", "3a", 0, 0, 0.7609]], "relaxed_in": "r²SCAN+rVV10", "starting_structure": "a calculated one from the Alexandria database"}, "values": {"sites": {"Ca": {"Vzz_1e21_V_per_m2": -1.68, "asymmetry": 0.0, "Vzz_axis": "along c", "isotope": "43Ca", "quadrupole_coupling_size_MHz": 1.66, "highest_NQR_line_MHz": 0.355}, "Y": {"Vzz_1e21_V_per_m2": -0.05, "asymmetry": 0.0}, "Ni1": {"Vzz_1e21_V_per_m2": -1.35, "asymmetry": 0.0, "isotope": "61Ni", "quadrupole_coupling_size_MHz": 5.3, "highest_NQR_line_MHz": 2.65}, "Ni2": {"Vzz_1e21_V_per_m2": -1.16, "asymmetry": 0.0, "isotope": "61Ni", "quadrupole_coupling_size_MHz": 4.54, "highest_NQR_line_MHz": 2.27}}}, "ground_state": {"method": "r²SCAN+rVV10", "program": "our DFT code", "energy_above_hull_meV_per_atom": 98, "magnetic_order": "ferromagnetic", "kind_of_order_is_decided_in_this_method": false}, "notes_on_the_results": {"notes": ["The gradient at Ni1 and Ni2 is less sure than the known error says. In our repeats of gradients over 0.3 × 10²¹ V/m² that passed our other checks, our DFT code's and VASP's sizes differed by over a quarter at 17 of 48 sites of Ni and 12 of 44 of Ir, against 4% of all others.", "At Y, Ni1 and Ni2, a coarser mesh of k-points may change the gradient by up to a quarter, or by 0.04 × 10²¹ V/m² where it is small.", "The remaining notes are on the crystal's structure and ground state.", "The magnetic order is undecided, since the lowest states are too close to rank with confidence. DFT often gives a metal weak moments that the real one lacks, so this one's may not be real."]}, "run_times": {"this_property": ["Our DFT code, r²SCAN+rVV10 single point with electric field gradients, 2 runs (4 atoms, spin-polarised): 44 s (4,624 k-points) and 1.7 min (10,976 k-points) on 16 vCPUs (AMD EPYC)."]}}